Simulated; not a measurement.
{"formula": "C18H12N2NiS2", "space_group": "P2_1/c", "property": "band gap", "method": {"name": "HSE06, without phonons or spin–orbit coupling", "program": "dft", "known_error": "In our tests on 44 magnetic insulators of 3d metals, HSE06 missed the measured gap, mostly an edge of absorption, by 0.7 eV on average, and was usually too wide."}, "notes": ["The least direct gap is taken within one spin.", "HSE06 can open a false gap in a magnetic chalcogenide, pnictide or intermetallic compound of V, Cr, Fe, Co or Ni that is really a metal, or make a real gap far too wide: in one of our tests three times the measured one.", "The remaining notes are on the crystal's structure and ground state.", "r²SCAN+rVV10 can choose the wrong magnetic order, or give one to a crystal that really has none."], "caution": "The crystal's structure or ground state is in some doubt; see the notes after the results.", "structure": {"cell": {"a": 3.617, "b": 14.751, "c": 12.673, "beta": 91.78}, "sites": [["N", "4e", 0.0721, 0.1143, 0.0892], ["H", "4e", 0.0266, 0.1875, 0.7897], ["H", "4e", 0.21, 0.6693, 0.8962], ["H", "4e", 0.1911, 0.6977, 0.5176], ["H", "4e", 0.3321, 0.2131, 0.4254], ["H", "4e", 0.3007, 0.0522, 0.6643], ["H", "4e", 0.3658, 0.5664, 0.029], ["Ni", "2a", 0, 0, 0], ["C", "4e", 0.0433, 0.2425, 0.7332], ["C", "4e", 0.0737, 0.6936, 0.4379], ["C", "4e", 0.0865, 0.7323, 0.869], ["C", "4e", 0.2066, 0.1745, 0.2645], ["C", "4e", 0.2271, 0.1042, 0.1879], ["C", "4e", 0.3522, 0.1594, 0.3675], ["C", "4e", 0.4149, 0.0216, 0.2134], ["C", "4e", 0.4468, 0.51, 0.1842], ["C", "4e", 0.482, 0.5781, 0.1077], ["S", "4e", 0.4815, 0.5579, 0.6141]], "relaxed_in": "r²SCAN+rVV10", "starting_structure": "a measured one from the Crystallography Open Database"}, "values": {"band_gap_eV": 1.68, "gap_type": "between opposite spins", "valence_top_at": "Γ", "conduction_bottom_at": "Γ", "least_direct_gap_eV": 1.9, "least_direct_gap_at": "Γ"}, "ground_state": {"method": "r²SCAN+rVV10", "program": "dft", "energy_above_hull_meV_per_atom": 180, "band_gap_eV": 0.91, "magnetic_order": "ferromagnetic", "kind_of_order_is_decided_in_this_method": false}, "notes_on_the_results": {"notes": ["The valence top is in the majority spin, and the conduction bottom in the other.", "The remaining notes are on the crystal's structure and ground state.", "Its volume ends 5% smaller than in the measured structure from which it began. The calculation leaves out thermal and zero-point expansion.", "The magnetic order is undecided, since the lowest states are too close to rank with confidence.", "The gap depends on the order: in r²SCAN+rVV10 and on the same k-points, another state, with opposed spins and no net moment, has a gap that is 0.08 eV wider."]}, "run_times": {"this_property": ["HSE06 single point with band energies (70 atoms, 12 k-points, bands at 4 k-points, spin-polarised): 78 s on 32 vCPUs (AMD EPYC)."]}}